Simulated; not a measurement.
{"formula": "ScZr5Ru6", "space_group": "Cmmm", "property": "Bader charges", "method": {"name": "r²SCAN, with Bader's analysis of the density", "program": "our DFT code", "known_error": "In our tests on over 100 crystals, our DFT code's and VASP's mean charges of an element differed by 0.01 e in the median, and by about 0.3 e at most, in perchlorates, where our DFT code's match a calculation with all the electrons."}, "notes": ["A Bader charge is not an oxidation state: in a salt it's usually smaller, and in an alloy it also counts how the atoms share the space.", "Our own script averages the atoms' charges, and gives any maximum of the density on a bond between two like atoms of a non-metal or metalloid to those atoms.", "Electrons between the atoms, as in an electride, count as an atom's unless the density has a maximum there."], "structure": {"cell": {"a": 4.597, "b": 13.787, "c": 6.497}, "sites": [["Sc", "2a", 0, 0, 0], ["Zr", "2d", 0, 0, 0.5], ["Zr", "4i", 0, 0.3353, 0], ["Zr", "4j", 0, 0.3337, 0.5], ["Ru", "4l", 0, 0.5, 0.2519], ["Ru", "8n", 0, 0.1675, 0.2503]], "relaxed_in": "r²SCAN", "starting_structure": "a calculated one from the Alexandria database"}, "values": {"mean_charges_e": {"Sc": 1.54, "Zr": 1.55, "Ru": -1.55}, "mean_basin_volumes_Å3": {"Sc": 10.0, "Zr": 13.0, "Ru": 21.8}}, "ground_state": {"method": "r²SCAN", "program": "our DFT code", "energy_above_hull_meV_per_atom": 0, "magnetic_order": "none"}, "run_times": {"this_property": ["Our DFT code, r²SCAN single point with Bader charges (12 atoms, 432 k-points): 52 s on 4 vCPUs (AMD EPYC)."]}}